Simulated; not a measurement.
{"formula": "Ni2S3", "space_group": "R-3c", "property": "optical response and colour of a metal", "method": {"name": "r²SCAN", "program": "dft", "known_error": "In our tests on 21 metals, its reflectance near 633 nm missed the measured one by 4 percentage points in the median, but by 19 to 28 in copper, TiN and AuAl₂, and in an earlier test by 38 in VN."}, "notes": ["The spectrum is that of independent particles, without local fields or spin–orbit coupling. The free electrons' damping isn't calculated, but taken as 0.1 eV. The transitions between bands are smeared by 0.1 eV, and their lifetimes, which would smooth peaks and dips, are left out.", "A reflectance is a flat surface's at normal incidence, and the colour is that of its mirror reflection in daylight. They and ε are means over polarisations. The film is free-standing and has that mean ε, and the sunlight is AM1.5G. The sphere is far smaller than the wavelength, and a value for a range is a mean over photon energy. The dip is the lowest clear local minimum from 390 to 750 nm, and its place is only rough.", "These are the figures of the magnetic order that is given, and can change much with that order. The plasma energy and colour can be far off if the moments are false.", "The lowest plasmon is taken as the first energy at which ε₁ rises through zero with an ε₂ under 2, or under 5 if that zero is sharp. The strongest peak of energy loss can lie far higher. Over 8 eV ε₁ often grazes zero, so the plasmon can be many eV wide, and another zero could have counted. Its energy hasn't been tested against measurement.", "The remaining notes are on the crystal's structure and ground state.", "Without a U, r²SCAN can turn an insulating sulfide or selenide with moments into a metal, as r²SCAN did GaV₄S₈ in our tests, though most such metals had no gap in HSE06 either."], "caution": "The crystal's structure or ground state is in some doubt; see the notes after the results.", "structure": {"cell": {"a": 5.79, "c": 15.363}, "sites": [["Ni", "12c", 0, 0, 0.1529], ["S", "18e", 0.3058, 0, 0.25]], "relaxed_in": "r²SCAN", "starting_structure": "a calculated one from the Alexandria database"}, "values": {"unscreened_plasma_energy_of_free_electrons_eV": 2.05, "least_unscreened_plasma_energy_over_polarisations_eV": 1.9, "polarisation_of_plasmon_and_onset": "along c", "lowest_plasmon_eV": 22.06, "interband_onset_eV": null, "reflectance_percent": {"450 nm": 56, "550 nm": 56, "633 nm": 52, "650 nm": 52}, "permittivity_at_633_nm": {"ε1": 1.2, "ε2": 19}, "dip_in_reflectance": {"wavelength_nm": 670, "reflectance_percent": 51}, "interband_ε2": {"0.5 eV": 87, "0.75 eV": 66, "1 eV": 41, "1.25 eV": 26, "1.5 eV": 21, "2 eV": 19, "3 eV": 11, "5 eV": 3.0}, "colour_CIELAB": {"L*": 79, "a*": -2, "b*": 0, "C*": 2}, "sunlight_absorbed_by_an_opaque_piece_percent": 41, "daylight_through_a_10_nm_film_percent": 23, "width_of_hyperbolic_range_eV": 0.0, "absorption_of_a_small_sphere_in_water_um2_per_um3": {"400 to 700 nm": 17, "700 to 1350 nm": 6.0}, "mean_interband_ε2_from_800_to_2500_nm": 45}, "ground_state": {"method": "r²SCAN", "program": "dft", "energy_above_hull_meV_per_atom": 94, "magnetic_order": "antiferromagnetic"}, "notes_on_the_results": {"notes": ["The free electrons' plasma energy is 2.05 eV (1.9 across c and 2.3 along c). The plasmon is given for light polarised along c, where the crystal conducts best. That polarisation's ε₁ first rises through zero at 0.25 eV, but with an ε₂ of 156 that is too damped to count as a plasmon. The lowest zero that is sharp, or has little loss, is the plasmon at 22.06 eV.", "For light polarised along c, the ε₂ of the transitions between bands is already over 1 at 0.3 eV, the lowest energy that is looked at, so no onset is given. A clear window, in which it stays under 1 just above the plasmon, is looked for only where the plasmon lies under 5 eV.", "At 633 nm, by axis, ε is 2.4 + 20i across c and −1.3 + 19i along c. Depending on the polarisation, it reflects 52% across c and 54% along c, a contrast of 2 points.", "Between 0.5 and 5 eV, a small sphere of it in water absorbs with its most prominent peak at 4.64 eV, where its cross-section for each volume is 108 μm² per μm³ and ε is −2.7 + 4.1i for the polarisation that absorbs most. The sphere's plasmon needs ε₁ near −3.5 and a small ε₂.", "From 5.03 eV to 5.74 eV, ε₁ is negative for one polarisation and positive for another, and that is the widest of several such stretches. But to count as hyperbolic it has to be larger in size than ε₂ in both, and no such range is 0.05 eV wide. Within that stretch it comes nearest at 5.31 eV, where ε is 0.59 + 3.2i across c and −0.57 + 3.2i along c.", "The remaining notes are on the crystal's structure and ground state.", "DFT often gives a metal weak moments that the real one lacks, so this one's may not be real."]}, "run_times": {"this_property": ["r²SCAN single point with independent-particle optics (10 atoms, 9×9×9 k-mesh, 121 bands, k·p interpolation between the k-points, spin-polarised): 2.3 min on 16 vCPUs (Intel Xeon)."]}}